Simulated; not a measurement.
{"formula": "CaAgPaS4", "space_group": "Imma", "property": "Bader charges", "method": {"name": "r²SCAN+rVV10, with Bader's analysis of the density", "program": "our DFT code", "known_error": "In our tests on over 100 crystals, our DFT code's and VASP's mean charges of an element differed by 0.01 e in the median, and by about 0.3 e at most, in perchlorates, where our DFT code's match a calculation with all the electrons."}, "notes": ["A Bader charge is not an oxidation state: in a salt it's usually smaller, and in an alloy it also counts how the atoms share the space.", "Our own script averages the atoms' charges, and gives any maximum of the density on a bond between two like atoms of a non-metal or metalloid to those atoms.", "The values leave out spin–orbit coupling.", "The remaining notes are on the crystal's structure and ground state.", "Few compounds of Pa have been made, so a missing competing phase is likelier than usual.", "r²SCAN+rVV10 puts Cu's and Ag's filled d levels too high, so such a compound's gap is typically 0.6 to 1.1 eV too narrow, and can close.", "With spin–orbit coupling a gap in r²SCAN+rVV10 is usually too narrow, so it needn't be nearer the real one than the gap without."], "values": {"mean_charges_e": {"Ag": 0.52, "Ca": 1.5, "Pa": 2.35, "S": -1.09}, "mean_basin_volumes_Å3": {"Ag": 23.6, "Ca": 13.1, "Pa": 18.9, "S": 30.3}}, "structure": {"cell": {"a": 7.762, "b": 8.136, "c": 11.2}, "sites": [["Ag", "4e", 0, 0.25, 0.6397], ["Ca", "4c", 0.25, 0.25, 0.25], ["Pa", "4a", 0, 0, 0], ["S", "8h", 0, 0.0062, 0.2302], ["S", "8i", 0.2285, 0.25, 0.9982]], "relaxed_in": "r²SCAN+rVV10", "starting_structure": "a calculated one from the Alexandria database"}, "ground_state": {"method": "r²SCAN+rVV10", "program": "our DFT code", "energy_above_hull_meV_per_atom": 40, "magnetic_order": "none"}, "run_times": {"this_property": ["Our DFT code, r²SCAN+rVV10 single point with Bader charges (14 atoms, 5×5×5 k-mesh): 56 s on 4 vCPUs (AMD EPYC)."]}}